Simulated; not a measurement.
{"formula": "Ba12Pd5Ag", "space_group": "C2/m", "property": "relaxed structure and formation energy", "method": {"name": "r²SCAN+rVV10", "program": "dft", "known_error": "On layered crystals in our tests, it missed measured formation enthalpies by 0.08 eV per atom and volumes by 1.9% on average. Its competing phases and elements may have used any of our builds. Put on one zero, their energies agreed within 0.13 meV per atom in nine of ten, but about one magnetic run in fifty ended in another state."}, "notes": ["A learned potential took the relaxation's first steps, and DFT finished it. No distortion of lower symmetry was looked for, except any that an order of spins or orbitals brings, so the crystal may be unstable against one.", "The hull is built from a list of measured and predicted phases of these elements, in the same method. Most of those were relaxed by a learned potential and then loosely by DFT, which in a few left the potential's cell as it was.", "In our tests the cohesive energies of 22 transition metals missed by 0.4 eV per atom on average, and a compound carries its elements' errors in proportion.", "The states at the Fermi level are averaged over about 0.1 eV.", "A label such as Ba1 counts that element's sites, in the structure's order.", "The formation energy is relative to bcc Ba, fcc Pd (ferromagnetic in r²SCAN+rVV10, unlike the real metal; the moments lower that metal by about 10 meV per Pd atom) and fcc Ag.", "Our list of phases has no other structure of this formula, so none was compared."], "structure": {"cell": {"a": 7.968, "b": 13.81, "c": 15.253, "beta": 79.95}, "sites": [["Ba", "4i", 0.1118, 0, 0.6179], ["Ba", "4i", 0.2958, 0, 0.1134], ["Ba", "8j", 0.2046, 0.1665, 0.8865], ["Ba", "8j", 0.1347, 0.3257, 0.6179], ["Pd", "2a", 0, 0, 0], ["Pd", "4g", 0, 0.3332, 0], ["Pd", "4h", 0, 0.1666, 0.5], ["Ag", "2d", 0, 0.5, 0.5]], "relaxed_in": "r²SCAN+rVV10", "before_relaxation": {"source": "a calculated one from the Alexandria database", "space_group": "C2/m", "cell": {"a": 7.982, "b": 14.225, "c": 15.223, "beta": 90.05}, "sites": [["Ba", "4i", 0.1479, 0, 0.6182], ["Ba", "4i", 0.3364, 0, 0.1145], ["Ba", "8j", 0.1633, 0.1667, 0.8872], ["Ba", "8j", 0.171, 0.3256, 0.6172], ["Pd", "2a", 0, 0, 0], ["Pd", "4g", 0, 0.334, 0], ["Pd", "4h", 0, 0.166, 0.5], ["Ag", "2d", 0, 0.5, 0.5]]}}, "values": {"formation_energy_eV_per_atom": -0.36, "energy_above_hull_meV_per_atom": 15, "cohesive_energy_eV_per_atom": 3.26, "band_gap_eV": 0.0, "states_at_fermi_level_per_eV_per_atom": 0.6, "unenhanced_sommerfeld_coefficient_mJ_per_K2_per_mol_of_atoms": 1.42, "density_g_per_cm3": 4.6, "volume_Å3_per_atom": 45.91, "magnetic_order": "none", "dimensions_of_bonding": 2, "is_polar": false, "nearest_neighbours_Å": {"Ba–Pd": 3.14, "Ba–Ag": 3.3}, "neighbours": {"Ba1 and Ba4": "2 Pd at 3.14 Å and 1 Ag at 3.30 Å", "Ba2 and Ba3": "3 Pd at 3.16 Å", "Pd1, Pd2 and Pd3": "6 Ba at 3.14 to 3.16 Å [octahedron, angles 86 to 94°]", "Ag": "6 Ba at 3.30 Å [octahedron, angles 86 to 94°]"}, "lowest_mixture_of_other_formulas": [{"formula": "Ba2Pd", "space_group": "R3m", "share_of_atoms": 0.708, "formation_energy_eV_per_atom": -0.415, "structure_is_from": "OQMD"}, {"formula": "Ba10Pd3", "space_group": "C2", "share_of_atoms": 0.181, "formation_energy_eV_per_atom": -0.3, "structure_is_from": "our own calculations"}, {"formula": "BaAg", "space_group": "Pnma", "share_of_atoms": 0.111, "formation_energy_eV_per_atom": -0.242, "structure_is_from": "the Materials Project"}], "energy_above_that_mixture_meV_per_atom": 15}, "notes_on_the_results": {"notes": ["The strongest bonds, judged by their lengths, form layers, and the shortest contact between those is Ba–Ba at 4.76 Å.", "No lower state came from starting with parallel spins."]}, "run_times": {"relaxation_and_ground_state": ["The learned potential PET-MAD, first guess at the structure, which DFT may not use (18 atoms): 19 s on 4 vCPUs (AMD EPYC).", "r²SCAN+rVV10 single point, 4 runs (18 atoms): from 10 s (45 k-points, light settings) to 45 s (45 k-points, spin-polarised, light settings) on 16 vCPUs (AMD EPYC), summing to 2.0 min.", "r²SCAN+rVV10 relaxation, 3 runs (18 atoms): from 38 s (120 k-points, 2 steps) to 42 s (48 k-points, 5 steps) on 16 vCPUs, summing to 2.0 min.", "r²SCAN+rVV10 single point with band energies (18 atoms, 60 k-points, bands at 119 k-points): 45 s on 16 vCPUs (AMD EPYC).", "Together these used 77 vCPU-minutes."]}}